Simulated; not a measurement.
{"formula": "Na2S", "space_group": "Pnma", "property": "Seebeck coefficient against doping and temperature", "of": {"carriers": "electrons"}, "method": {"name": "Boltzmann equation at a constant relaxation time, on r²SCAN's bands with spin–orbit coupling", "program": "The DFT code and BoltzTraP2 26.3.1", "known_error": "In our only tests with gaps over 1 eV in r²SCAN, on three oxides and TiCoSb, whose gaps reach 2.2 eV, it fell short of all 14 measured coefficients, typically by a third. Our checks add no k-points between the lines that a note describes, so a value can occasionally be off by several times what they show, above all where many bands cross near an edge, as in a supercell."}, "notes": ["Each mass is that of one parabolic band with as many electrons and the same conductivity or Seebeck coefficient.", "The values without an axis are for grains of all orientations side by side.", "While one sign of carrier conducts, the coefficient depends on how the relaxation time changes with energy, and not on its length. The second set of values has scattering in proportion to the density of states, which in doped crystals missed measurements by more, nearly always falling short, and sometimes had the wrong sign.", "The highest power factor is sought among the dopings of 10¹⁷ to 10²¹ per cm³ that give the coefficient the carriers' own sign, and leave the Fermi level within 0.5 eV of the gap.", "Doping only moves the Fermi level in the static crystal's bands, which is crude at 10²¹ per cm³. Phonon drag and polarons are left out, and whether the crystal can be so doped or so heated isn't calculated.", "The remaining notes are on the crystal's structure and ground state.", "A real form can lie above another if it is made at high pressure or temperature. DFT can also misrank two forms, as r²SCAN puts rutile above anatase, and hcp Co above bcc.", "The gap in r²SCAN is typically 20 to 30% too narrow, by our tests."], "structure": {"cell": {"a": 7.097, "b": 4.29, "c": 8.327}, "sites": [["Na", "4c", 0.0233, 0.25, 0.1688], ["Na", "4c", 0.1454, 0.25, 0.5723], ["S", "4c", 0.2536, 0.25, 0.8868]], "relaxed_in": "r²SCAN", "starting_structure": "a calculated one from the Materials Project"}, "values": {"net_doping_per_cm3": [1e+18, 1e+19, 1e+20, 1e+21], "seebeck_coefficient_microvolt_per_K": {"300 K": [-333, -151, -41, null], "600 K": [-423, -231, -80, null], "900 K": [-477, -283, -114, null]}, "seebeck_coefficient_with_scattering_by_density_of_states_microvolt_per_K": {"300 K": [-287, null, -22, null], "600 K": [-374, -185, -47, null], "900 K": [-425, -232, -72, null]}, "seebeck_coefficient_by_axis_microvolt_per_K": {"a": {"300 K": [null, null, -41, null], "600 K": [null, -231, -80, null], "900 K": [-477, -282, -114, null]}, "b": {"300 K": [-333, -151, -41, null], "600 K": [-423, -231, -80, null], "900 K": [-477, -283, -114, null]}, "c": {"300 K": [null, null, -42, null], "600 K": [-424, -232, -81, null], "900 K": [-478, -283, -115, null]}}, "conductivity_over_relaxation_time_1e18_per_ohm_m_s": {"300 K": [0.096, 0.95, 8.5, null], "600 K": [0.092, 0.91, 8.3, null], "900 K": [0.089, 0.88, 8.1, null]}, "conductivity_over_relaxation_time_by_axis_1e18_per_ohm_m_s": {"a": {"300 K": [null, null, 8.3, null], "600 K": [null, 0.89, 8.1, null], "900 K": [0.087, 0.86, 7.9, null]}, "b": {"300 K": [0.096, 0.94, 8.5, null], "600 K": [0.092, 0.91, 8.3, null], "900 K": [0.088, 0.88, 8.1, null]}, "c": {"300 K": [null, 0.97, 8.7, null], "600 K": [0.094, 0.93, 8.6, null], "900 K": [0.091, 0.9, 8.4, null]}}, "fermi_level_above_the_conduction_band_bottom_eV": {"300 K": [-0.03, 0.05, 0.25, null], "600 K": [-0.12, 0.01, 0.24, null], "900 K": [-0.24, -0.05, 0.23, null]}, "conductivity_mass_in_electron_masses": {"300 K": [0.29, 0.3, 0.33, null], "600 K": [0.31, 0.31, 0.34, null], "900 K": [0.32, 0.32, 0.35, null]}, "seebeck_mass_in_electron_masses": {"300 K": [0.28, 0.29, 0.3, null], "600 K": [0.29, 0.29, 0.3, null], "900 K": [0.29, 0.3, 0.3, null]}, "highest_power_factor_over_relaxation_time_1e10_W_per_m_K2_s": {"300 K": null, "600 K": 6.0, "900 K": 11}, "doping_at_that_power_factor_per_cm3": {"300 K": null, "600 K": 4e+19, "900 K": 7e+19}, "seebeck_coefficient_at_that_power_factor_microvolt_per_K": {"300 K": null, "600 K": -136, "900 K": -136}, "gap_of_these_bands_eV": 2.89}, "ground_state": {"method": "r²SCAN", "program": "dft", "energy_above_hull_meV_per_atom": 35, "magnetic_order": "none"}, "notes_on_the_results": {"notes": ["The bands have a gap of 2.89 eV, against a gap of 2.90 eV without spin–orbit coupling.", "Within 0.3 eV of their bottom, the conduction bands have minima at Γ (one valley).", "The sums count the calculated bands' states within 1.2 eV of the band edges, with BoltzTraP2's limit on the Fermi function's argument (fd._FD_XMAX) set to 60. For the second set, our script finds the mean squared velocity at each energy in bins of 0.005 meV, on up to eight randomly shifted k-meshes.", "BoltzTraP2 interpolated the bands from 391 k-points that symmetry leaves distinct, and misses further points near the edges by about 1 meV. The crystal's lattice planes lie up to 8.3 Å apart, so each k-point near a band edge was put on a line of 12 across the zone, at right angles to those planes. As a check, the sums were repeated with lines of half as many, and with a Fourier series that is smoother from one line to the next, each time with other random shifts. That changes the given tables of Seebeck coefficients and conductivities by 5% or less, with a coefficient's size taken as at least 86 μV/K and at most 500. Any that it changes by over 5%, or doesn't give, is null, as is an axis's coefficient wherever its conductivity is. So is any mass or power factor that rests on one, or itself changes by over 10%, or whose best doping isn't settled.", "A Seebeck coefficient is also null where the Fermi level would lie over 0.5 eV beyond the gap, which wasn't calculated.", "The remaining notes are on the crystal's structure and ground state.", "The crystal lies 35 meV per atom above another structure of this formula, a measured one (COD 4344366) in space group Fm-3m."]}, "run_times": {"this_property": ["r²SCAN+SOC single point with band energies, 3 runs (12 atoms, 54 k-points): from 11 s (bands at 82 k-points) to 20 s (bands at 34 k-points) on 16 vCPUs, summing to 50 s.", "r²SCAN+SOC single point with band energies, 2 runs (12 atoms, 54 k-points): 24 s (bands at 132 k-points) and 25 s (bands at 133 k-points) on 16 vCPUs (Intel Xeon).", "BoltzTraP2, band interpolation and Boltzmann transport, 3 runs (12 atoms, 10 bands): from 14 s (261 irreducible k-points) to 17 s (391 irreducible k-points) on 4 vCPUs (AMD EPYC), summing to 47 s.", "BoltzTraP2, band interpolation and search for valleys (12 atoms, 10 bands, 132 irreducible k-points): 2 s on 4 vCPUs (AMD EPYC).", "Together these used 30 vCPU-minutes."]}}